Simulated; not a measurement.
{"formula": "BaCaSe2", "space_group": "R-3m", "property": "relaxed structure and formation energy", "method": {"name": "r²SCAN+rVV10", "program": "dft", "known_error": "On compounds with a large volume per atom in our tests, it missed measured formation enthalpies by 0.06 eV per atom and volumes by 1.7% on average. Its competing phases and elements may have used any of our builds. Put on one zero, their energies agreed within 0.13 meV per atom in nine of ten, but about one magnetic run in fifty ended in another state."}, "notes": ["A learned potential took the relaxation's first steps, and DFT finished it. No distortion of lower symmetry was looked for, except any that an order of spins or orbitals brings, so the crystal may be unstable against one.", "The hull is built from a list of measured and predicted phases of these elements, in the same method. Most of those were relaxed by a learned potential and then loosely by DFT, which in a few left the potential's cell as it was.", "The formation energy is relative to bcc Ba, fcc Ca and trigonal Se.", "Our list of phases has no other structure of this formula, so none was compared.", "The gap in r²SCAN+rVV10 is typically 20 to 30% too narrow, by our tests."], "values": {"formation_energy_eV_per_atom": -2.326, "energy_above_hull_meV_per_atom": 40, "cohesive_energy_eV_per_atom": 4.79, "band_gap_eV": 2.2, "gap_is_direct": false, "least_direct_gap_eV": 2.76, "density_g_per_cm3": 4.54, "volume_Å3_per_atom": 30.67, "magnetic_order": "none", "dimensions_of_bonding": 3, "is_polar": false, "nearest_neighbours_Å": {"Ca–Se": 3.02, "Ba–Se": 3.25}, "neighbours": {"Ba": "6 Se at 3.25 Å [BaSe₆ octahedron, angles 86 to 94°]", "Ca": "6 Se at 3.02 Å [CaSe₆ octahedron, angles 86 to 94°]", "Se": "3 Ca at 3.02 Å and 3 Ba at 3.25 Å"}, "lowest_mixture_of_other_formulas": [{"formula": "BaSe", "space_group": "Fm-3m", "share_of_atoms": 0.5, "formation_energy_eV_per_atom": -2.395, "structure_is_from": "the Materials Project"}, {"formula": "CaSe", "space_group": "Fm-3m", "share_of_atoms": 0.5, "formation_energy_eV_per_atom": -2.337, "structure_is_from": "the Materials Project"}], "energy_above_that_mixture_meV_per_atom": 40}, "structure": {"cell": {"a": 4.416, "c": 21.794}, "sites": [["Ba", "3a", 0, 0, 0], ["Ca", "3b", 0, 0, 0.5], ["Se", "6c", 0, 0, 0.241]], "relaxed_in": "r²SCAN+rVV10", "before_relaxation": {"source": "a calculated one from the Alexandria database", "space_group": "R-3m", "cell": {"a": 4.47, "c": 21.967}, "sites": [["Ba", "3a", 0, 0, 0], ["Ca", "3b", 0, 0, 0.5], ["Se", "6c", 0, 0, 0.241]]}}, "notes_on_the_results": {"notes": ["Through its 6 Se, Ba shares edges with 6 Ba and 6 Ca, and corners with 6 Ca. Through its 6 Se, Ca shares edges with 6 Ba and 6 Ca, and corners with 6 Ba.", "No moments survive from a start with parallel spins.", "The band gap is indirect, from Γ to the zone-boundary point k = (0, 0.5, 1). The least direct gap lies at the zone-boundary point k = (0, 0.5, 1). Here k is in the reciprocal axes of the conventional cell."]}, "run_times": {"relaxation_and_ground_state": ["The learned potential PET-MAD, first guess at the structure, which DFT may not use (4 atoms): 12 s on 4 vCPUs (AMD EPYC).", "r²SCAN+rVV10 single point, 2 runs (4 atoms): 7 s (338 k-points) and 8 s (108 k-points, spin-polarised) on 4 vCPUs (AMD EPYC).", "r²SCAN+rVV10 relaxation (4 atoms, 108 k-points, 4 steps): 8 s on 4 vCPUs (AMD EPYC).", "r²SCAN+rVV10 single point with band energies, 2 runs (4 atoms, 108 k-points): 6 s (bands at 8 k-points) and 9 s (bands at 69 k-points) on 4 vCPUs (AMD EPYC).", "Together these used 3.3 vCPU-minutes."]}}